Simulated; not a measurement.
{"formula": "Y2NiGa3", "space_group": "Cm", "property": "orbital make-up of the electronic states", "method": {"name": "r²SCAN, with Löwdin's projections of the states", "program": "our DFT code", "known_error": "In our tests on 61 crystals, our DFT code and VASP agreed within 0.05 eV on a centre and 1 point on a share nine times in ten, but another choice of orbitals often changes a share by 10 to 60% of itself, and typically moves a centre by 0.1 eV, or by 0.3 for an early metal's d and 0.7 for a metal's p."}, "notes": ["Our DFT code projects the states on free atoms' orbitals, made orthogonal by Löwdin's method, and our own script averages over energy, so counts and shares are approximate.", "A shell's centre is the mean energy of the middle 80% of its filled states, over all its element's atoms, and its marks are the means around their 10% and 90% points. Its count includes its share of the bonds, so a formally empty shell has one too.", "Energies are from the Fermi level, and states are counted down to −12 eV, or −17 for Y 4d, Ga 4s and Ga 4p. A shell may have gaps between its marks, so its centre is a mean and needn't be a level. Weight in a distant band can pull a mark far out, and the centre too.", "Densities of states are of both spins, and are converged to about 5%, except beside narrow peaks and in dips. Those at the Fermi level are averaged over about 0.1 eV, so beside a steep edge they take in its tail.", "The rest of the states lies in shells that aren't named, such as most elements' outer s, or in no orbital, as between the atoms. Most metals' empty p shells aren't projected on, so their neighbours' counts and shares take in part of that weight.", "The d shell of Y is wide enough to take in part of the neighbours' states, so its weight in the filled states and at the Fermi level can be too high."], "caution": "The crystal's structure or ground state is in some doubt; see the notes after the results.", "structure": {"cell": {"a": 10.202, "b": 4.318, "c": 7.101, "beta": 133.08}, "sites": [["Y", "2a", 0, 0, 0], ["Y", "2a", 0.0815, 0, 0.5826], ["Ni", "2a", 0.3696, 0, 0.5673], ["Ga", "2a", 0.3737, 0, 0.1933], ["Ga", "2a", 0.6856, 0, 0.9716], ["Ga", "2a", 0.7144, 0, 0.4149]], "relaxed_in": "r²SCAN", "starting_structure": "a calculated one from the Alexandria database"}, "values": {"filled_shells": {"Y 4d": {"electrons_per_atom": 2.1, "centre_eV": -2.32, "lower_mark_eV": -6.6, "upper_mark_eV": -0.3}, "Ni 3d": {"electrons_per_atom": 8.8, "centre_eV": -1.69, "lower_mark_eV": -2.5, "upper_mark_eV": -0.8}, "Ga 4s": {"electrons_per_atom": 1.1, "centre_eV": -6.67, "lower_mark_eV": -9.0, "upper_mark_eV": -2.8}, "Ga 4p": {"electrons_per_atom": 2.3, "centre_eV": -2.67, "lower_mark_eV": -6.7, "upper_mark_eV": -0.6}}, "states_at_the_fermi_level_per_eV_per_atom": 0.39, "mean_states_per_eV_per_atom_in_ranges_from_the_fermi_level": {"−1.5 to 0 eV": 0.83, "−0.3 to 0 eV": 0.56, "0 to 0.3 eV": 0.34, "0 to 1.5 eV": 0.47}, "shares_at_the_fermi_level_percent": {"Y 4d": 44, "Ga 4p": 31, "Ni 3d": 17, "Ga 4s": 3, "the rest": 5}, "states_at_the_fermi_level_per_eV_per_atom_of_its_element": {"Y 4d": 0.52, "Ni 3d": 0.41, "Ga 4s": 0.021, "Ga 4p": 0.24}}, "ground_state": {"method": "r²SCAN", "program": "our DFT code", "energy_above_hull_meV_per_atom": 33, "magnetic_order": "none"}, "notes_on_the_results": {"notes": ["Within 1.5 eV of the Fermi level the density of states, per eV and atom and averaged over about 0.1 eV, is highest (1.56) at −1.45 eV. It stays above half of that from −2.48 to −0.98 eV, which reaches beyond those 1.5 eV. Within 1.5 eV of the Fermi level it is lowest (0.31) at +0.15 eV.", "The remaining notes are on the crystal's structure and ground state.", "The crystal lies 33 meV per atom above another structure of this formula, one built by analogy with a form of Lu₂CoGa₃, in space group P6_3/mmc."]}, "run_times": {"this_property": ["Our DFT code, r²SCAN single point with density of states (6 atoms, 10×10×10 k-mesh, 18×18×18 k-mesh for the density of states): 3.2 min on 16 vCPUs (Intel Xeon)."]}}